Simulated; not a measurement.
{"formula": "MoCo5Ga4", "space_group": "P4/mmm", "property": "relaxed structure and formation energy", "method": {"name": "r²SCAN", "program": "dft", "known_error": "On magnetic metals in our tests, it missed measured formation enthalpies by 0.08 eV per atom and volumes by 2% on average. Its competing phases and elements may have used any of our builds. Put on one zero, their energies agreed within 0.13 meV per atom in nine of ten, but about one magnetic run in fifty ended in another state."}, "notes": ["A learned potential took the relaxation's first steps, and DFT finished it. No distortion of lower symmetry was looked for, except any that an order of spins or orbitals brings, so the crystal may be unstable against one.", "The hull is built from a list of measured and predicted phases of these elements, in the same method. Most of those were relaxed by a learned potential and then loosely by DFT, which in a few left the potential's cell as it was.", "In our tests the cohesive energies of 22 transition metals missed by 0.4 eV per atom on average, and a compound carries its elements' errors in proportion.", "The states at the Fermi level are averaged over about 0.1 eV.", "A label such as Co1 counts that element's sites, in the structure's order.", "The formation energy is relative to bcc Mo, ferromagnetic fcc Co (lower in r²SCAN than its usual form) and α-Ga.", "Our list of phases has no other structure of this formula, so none was compared.", "r²SCAN puts the magnetic metals Cr, Fe and Co too low in energy beside many of their compounds, so one that has been made can seem unstable, most of all where that element is among its competing phases. In our tests, the formation energies of CoSb, Co₂P, Zr₂Co, HfCo₂, FeGe, FeSi and Cr₃Si lay about 0.1 to 0.2 eV per atom above measured ones, but those of Pt's alloys with Cr or Fe (CrPt₃, FePt, FePt₃ and Fe₃Pt) lay about as far below.", "r²SCAN can give a metal moments that are too large, or that the real one lacks, and can choose the wrong order."], "structure": {"cell": {"a": 2.806, "c": 15.274}, "sites": [["Mo", "1a", 0, 0, 0], ["Co", "1d", 0.5, 0.5, 0.5], ["Co", "2h", 0.5, 0.5, 0.1112], ["Co", "2h", 0.5, 0.5, 0.3077], ["Ga", "2g", 0, 0, 0.2104], ["Ga", "2g", 0, 0, 0.4036]], "relaxed_in": "r²SCAN", "before_relaxation": {"source": "a calculated one from the Alexandria database", "space_group": "P4/mmm", "cell": {"a": 2.797, "c": 15.528}, "sites": [["Mo", "1a", 0, 0, 0], ["Co", "1d", 0.5, 0.5, 0.5], ["Co", "2h", 0.5, 0.5, 0.1116], ["Co", "2h", 0.5, 0.5, 0.3058], ["Ga", "2g", 0, 0, 0.2083], ["Ga", "2g", 0, 0, 0.4027]]}}, "values": {"formation_energy_eV_per_atom": -0.133, "energy_above_hull_meV_per_atom": 30, "cohesive_energy_eV_per_atom": 4.2, "band_gap_eV": 0.0, "states_at_fermi_level_per_eV_per_atom": 0.27, "unenhanced_sommerfeld_coefficient_mJ_per_K2_per_mol_of_atoms": 0.63, "density_g_per_cm3": 9.24, "volume_Å3_per_atom": 12.03, "magnetic_order": "ferrimagnetic", "kind_of_order_is_decided_in_this_method": true, "net_moment_μB_per_formula_unit": 0.05, "dimensions_of_bonding": 3, "is_polar": false, "nearest_neighbours_Å": {"Co–Ga": 2.47, "Mo–Co": 2.61}, "neighbours": {"Mo": "8 Co at 2.61 Å and 4 Mo at 2.81 Å", "Co1": "8 Ga at 2.47 Å and 4 Co at 2.81 Å", "Co2": "4 Ga at 2.50 Å, 4 Mo at 2.61 Å and 4 Co at 2.81 Å", "Co3": "8 Ga (4 at 2.47 and 4 at 2.48 Å) and 4 Co at 2.81 Å", "Ga1": "8 Co (4 at 2.48 and 4 at 2.50 Å) and 4 Ga at 2.81 Å", "Ga2": "8 Co at 2.47 Å and 4 Ga at 2.81 Å"}, "shortest_distances_of_other_pairs_Å": {"Mo–Ga": 3.21}, "lowest_mixture_of_other_formulas": [{"formula": "CoGa", "space_group": "Pm-3m", "share_of_atoms": 0.733, "formation_energy_eV_per_atom": -0.189, "structure_is_from": "the Materials Project"}, {"formula": "Mo3Ga", "space_group": "Pm-3n", "share_of_atoms": 0.133, "formation_energy_eV_per_atom": -0.187, "structure_is_from": "the Materials Project"}, {"formula": "Co", "share_of_atoms": 0.133}], "energy_above_that_mixture_meV_per_atom": 30}, "notes_on_the_results": {"notes": ["Its electrons could fill whole bands, but these overlap the next by at least 1.57 eV."]}, "run_times": {"relaxation_and_ground_state": ["The learned potential PET-OMat, first guess at the structure, which DFT may not use (10 atoms): 8 s on 4 vCPUs (AMD EPYC).", "r²SCAN single point, 27 runs: from 10 s (10 atoms, 288 k-points, light settings) to 2.8 min (20 atoms, 144 k-points, spin-polarised, light settings) on 4 vCPUs (AMD EPYC), summing to 17 min.", "r²SCAN single point, 21 runs (spin-polarised): from 13 s (10 atoms, 864 k-points) to 44 s (20 atoms, 392 k-points) on 16 vCPUs (AMD EPYC), summing to 8.4 min.", "r²SCAN relaxation, 9 runs (spin-polarised): from 11 s (10 atoms, 324 k-points, 3 steps) to 45 s (20 atoms, 243 k-points, 8 steps) on 16 vCPUs (AMD EPYC), summing to 5.0 min.", "r²SCAN single point, 4 runs (20 atoms, 144 k-points, spin-polarised, light settings): 57 s to 8.8 min each on 4 vCPUs (AMD EPYC), summing to 12 min.", "r²SCAN single point (20 atoms, 144 k-points, spin-polarised, light settings): 1.9 min on 16 vCPUs (AMD EPYC).", "r²SCAN single point, with its SCF unconverged (20 atoms, 144 k-points, spin-polarised, light settings): 3.3 min on 4 vCPUs (AMD EPYC).", "r²SCAN single point with band energies (20 atoms, 392 k-points, bands at 119 k-points, spin-polarised): 49 s on 16 vCPUs (AMD EPYC).", "Together these used 6.5 vCPU-hours."]}}